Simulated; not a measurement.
{"formula": "Li2CuW2O8", "space_group": "P-1", "property": "surface energy and band edges", "of": {"face": "(1 0 1)", "termination": "O, with Li at 0.89 Å beneath it as cut"}, "method": {"name": "r²SCAN on a slab, with HSE06 for the band edges that are marked so", "program": "dft", "known_error": "Magnets with a gap are untested, and on ten faces of other crystals ionisation energies were on average 0.8 eV too low in r²SCAN and 0.4 eV off in HSE06, and up to 1.7 and 1.1 too low."}, "notes": ["The slab was started in the crystal's magnetic order, and no other was tried at the face.", "The moments are sizes, for each element's outermost atoms, however deep those lie. Each is within a sphere whose radius is about 0.4 of its atom's shortest bond, so a change in that bond at the face changes the value by that alone.", "The cut isn't flat, but goes round some atoms.", "The cut breaks 9.9 Li–O (1.99 to 2.01 Å), 5.0 Cu–O (2.51 Å) and 5.0 W–O (2.31 Å) bonds per nm², besides 5.0 Li–O (2.65 Å) contacts, for the two new faces together.", "The slab's atoms weren't shaken in DFT, so any distortion that orders the orbitals at the face may have been missed. In our tests with a U on six faces whose ions have a choice of orbitals, shaking lowered two surface energies, by 12 and 23%.", "The slab is bare and stoichiometric. A learned potential (PET-OMat) chose its cut and starting positions, from which r²SCAN relaxed it, with its middle held. A reconstruction may have been missed.", "The values leave out spin–orbit coupling.", "The remaining notes are on the crystal's structure and ground state.", "r²SCAN can choose the wrong magnetic order, or give one to a crystal that really has none."], "caution": "The crystal's structure or ground state is in some doubt; see the notes after the results.", "values": {"surface_energy_J_per_m2": 0.57, "ionisation_energy_eV": 7.05, "electron_affinity_eV": 5.59, "ionisation_energy_hse06_eV": 8.28, "electron_affinity_hse06_eV": 4.57, "gap_at_face_eV": 1.46, "tensile_surface_stress_averaged_over_directions_N_per_m": 0.3, "outer_atoms_move_out_from_slab_middle_A": {"O": -0.06}, "moment_within_spheres_of_topmost_atoms_μB": {"Cu": 0.67}, "their_moment_within_spheres_in_the_crystal_μB": {"Cu": 0.69}}, "structure": {"cell": {"a": 4.992, "b": 5.451, "c": 5.873, "alpha": 71.35, "beta": 85.11, "gamma": 66.62}, "sites": [["Li", "2i", 0.4394, 0.0782, 0.2272], ["Cu", "1a", 0, 0, 0], ["W", "2i", 0.2243, 0.5395, 0.6616], ["O", "2i", 0.1599, 0.2926, 0.4309], ["O", "2i", 0.223, 0.229, 0.9102], ["O", "2i", 0.2603, 0.7511, 0.8234], ["O", "2i", 0.3549, 0.721, 0.3556]], "relaxed_in": "r²SCAN", "starting_structure": "a measured one from the Crystallography Open Database", "slab": {"atoms": 130, "thickness_A": 17.3, "surface_cell": {"a": 7.38, "b": 10.9, "gamma": 89.2}}}, "ground_state": {"method": "r²SCAN", "program": "dft", "energy_above_hull_meV_per_atom": 0, "magnetic_order": "antiferromagnetic"}, "notes_on_the_results": {"notes": ["Another cut of this face gives 0.64 J/m².", "The remaining notes are on the crystal's structure and ground state.", "Without a U, the gap in r²SCAN of a compound with moments on an open d shell can be several times too narrow."]}, "run_times": {"this_property": ["The learned potential PET-OMat, first guess at the structure, which DFT may not use (26 atoms): 7 s on 4 vCPUs (Intel Xeon).", "The learned potential PET-OMat, screening and relaxations of candidate slabs, 5 runs: from 12 s (at most 96 atoms) to 12 min (at most 200 atoms, 8 faces) on 16 vCPUs (AMD EPYC), summing to 28 min.", "r²SCAN relaxation in a fixed cell, 9 runs (spin-polarised, cell with vacuum): from 2.1 min (78 atoms, 6 k-points, 7 steps) to 12 min (182 atoms, 4 k-points, 9 steps) on 16 vCPUs, summing to 42 min.", "r²SCAN relaxation in a fixed cell (286 atoms, 4 k-points, spin-polarised, cell with vacuum, 7 steps): 9.8 min on 32 vCPUs (Intel Xeon).", "r²SCAN single point, 19 runs (spin-polarised): from 14 s (26 atoms, 42 k-points) to 18 min (286 atoms, 6 k-points, cell with vacuum) on 16 vCPUs, summing to 59 min.", "r²SCAN single point with band energies, 6 runs (spin-polarised): from 11 s (26 atoms, 30 k-points, bands at 1 k-point) to 35 min (286 atoms, 6 k-points, bands at 14 k-points, cell with vacuum) on 16 vCPUs (Intel Xeon), summing to 71 min.", "HSE06 single point with band energies (26 atoms, 30 k-points, bands at 6 k-points, spin-polarised): 75 s on 16 vCPUs (Intel Xeon).", "HSE06 single point, 4 runs (78 atoms, spin-polarised, cell with vacuum): from 5.4 min (4 k-points) to 14 min (6 k-points) on 16 vCPUs (Intel Xeon), summing to 33 min.", "HSE06 single point, out of memory (182 atoms, 4 k-points, spin-polarised, cell with vacuum): 2.5 min on 16 vCPUs (Intel Xeon).", "Together these used 68 vCPU-hours.", "These runs were for 5 cuts of its faces together."]}}